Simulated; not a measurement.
{"formula": "ZnAsF5", "space_group": "C2/c", "property": "Bader charges", "method": {"name": "r²SCAN, with Bader's analysis of the density", "program": "our DFT code", "known_error": "In our tests on over 100 crystals, our DFT code's and VASP's mean charges of an element differed by 0.01 e in the median, and by about 0.3 e at most, in perchlorates, where our DFT code's match a calculation with all the electrons."}, "notes": ["A Bader charge is not an oxidation state: in a salt it's usually smaller, and in an alloy it also counts how the atoms share the space.", "Our own script averages the atoms' charges, and gives any maximum of the density on a bond between two like atoms of a non-metal or metalloid to those atoms.", "The remaining notes are on the crystal's structure and ground state.", "The gap of a halide in r²SCAN is typically 25 to 35% too narrow, by our tests."], "caution": "The crystal's structure or ground state is in some doubt; see the notes after the results.", "structure": {"cell": {"a": 7.144, "b": 7.391, "c": 7.218, "beta": 102.6}, "sites": [["Zn", "4a", 0, 0, 0], ["As", "4e", 0, 0.441, 0.25], ["F", "4e", 0, 0.9152, 0.25], ["F", "8f", 0.1027, 0.2704, 0.1307], ["F", "8f", 0.2216, 0.4242, 0.4632]], "relaxed_in": "r²SCAN", "starting_structure": "a calculated one from the Alexandria database"}, "values": {"mean_charges_e": {"Zn": 1.54, "As": 2.09, "F": -0.73}, "mean_basin_volumes_Å3": {"Zn": 9.0, "As": 14.9, "F": 13.8}}, "ground_state": {"method": "r²SCAN", "program": "our DFT code", "energy_above_hull_meV_per_atom": 96, "magnetic_order": "none"}, "notes_on_the_results": {"notes": ["The remaining notes are on the crystal's structure and ground state.", "The crystal's relaxation moved far from the starting structure."]}, "run_times": {"this_property": ["Our DFT code, r²SCAN single point with Bader charges (14 atoms, 240 k-points): 8 s on 16 vCPUs (AMD EPYC)."]}}